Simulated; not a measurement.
{"formula": "Yb4Mn2Sn5", "space_group": "C2/m", "property": "altermagnetism and spin splitting", "method": {"name": "r²SCAN", "program": "dft", "known_error": "Its classing of a given order agreed with a second analysis for all 137 antiferromagnets in our tests, so it is as sure as the calculated order and structure."}, "notes": ["The values leave out spin–orbit coupling.", "The remaining notes are on the crystal's structure and ground state.", "r²SCAN binds trivalent Yb too weakly, by about 0.6 eV for each Yb atom beyond its usual error, and divalent YbCl₂ by 0.4, in our tests against measurement. It also puts Yb's filled 4f levels too high, which narrows the gap of a compound of divalent Yb or closes it.", "r²SCAN can give a metal moments that are too large, or that the real one lacks, and can choose the wrong order."], "caution": "The crystal's structure or ground state is in some doubt; see the notes after the results.", "values": {"is_altermagnet": false, "largest_spin_moment_within_a_sphere_μB": 4.04}, "structure": {"cell": {"a": 16.74, "b": 4.538, "c": 7.612, "beta": 105.87}, "sites": [["Yb", "4i", 0.352, 0, 0.0677], ["Yb", "4i", 0.423, 0, 0.6432], ["Mn", "4i", 0.2245, 0, 0.6064], ["Sn", "2a", 0, 0, 0], ["Sn", "4i", 0.0685, 0, 0.6577], ["Sn", "4i", 0.1941, 0, 0.2317]], "relaxed_in": "r²SCAN", "starting_structure": "a calculated one from the Materials Project"}, "ground_state": {"method": "r²SCAN", "program": "dft", "energy_above_hull_meV_per_atom": 0, "magnetic_order": "antiferromagnetic"}, "notes_on_the_results": {"notes": ["In the calculated order, spins are opposed in all of the Mn–Mn pairs at 3.04 Å. The real crystal's pattern can be another.", "It isn't an altermagnet, since an inversion takes one spin's atoms to the other's, which makes the two spins' bands the same at every k-point. None of the orders that were searched is one.", "The remaining notes are on the crystal's structure and ground state.", "Spin–orbit coupling takes the ground state's density of states at the Fermi level from 0.72 to 2.74 per eV per atom. So large a change may come from a sharp peak, and is then unreliable."]}}